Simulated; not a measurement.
{"formula": "TiV15O24", "space_group": "P1", "property": "surface energy and work function", "of": {"face": "(1 -1 1)", "terminations": ["8 O, with TiV7 at 0.43 Å beneath it as cut", "8 O, with 8 V at 0.45 Å beneath it as cut"]}, "method": {"name": "r²SCAN on a slab", "program": "dft", "known_error": "In our r²SCAN tests on four faces of Fe and Ni, work functions were 0.25 to 1.0 eV too low, and Fe's mean surface energy matched measurement; other magnets' are untested."}, "notes": ["The slab was started in the crystal's magnetic order, and no other was tried at the face.", "The surface stress is rough: in our test on one face of a metal, it went from 0.8 to 1.9 N/m with the mesh and the thickness.", "The moments are sizes, for each element's outermost atoms, however deep those lie. Each is within a sphere whose radius is about 0.4 of its atom's shortest bond, so a change in that bond at the face changes the value by that alone.", "The cut breaks 13.8 V–O (1.94 to 2.03 Å) and 0.9 Ti–O (1.92 Å) bonds per nm², for the two new faces together.", "The slab's two sides differ, so its energy and stress are their means, and any pair of numbers is in the order of the terminations.", "In r²SCAN+U (U = 1.4 eV on Ti and 1 eV on V) the crystal has a gap of 0.30 eV. Here it's relaxed and cut without the U, which our slabs keep only for closed shells, or for magnets with a clear gap. The slab's d or f electrons may still have settled in other orbitals than the crystal's, which isn't checked directly.", "The slab's atoms weren't shaken in DFT, so any distortion that orders the orbitals at the face may have been missed. In our tests with a U on six faces whose ions have a choice of orbitals, shaking lowered two surface energies, by 12 and 23%.", "The slab is bare and stoichiometric. A learned potential (PET-OMat) chose its cut and starting positions, from which r²SCAN relaxed it, with its middle held. A reconstruction may have been missed, and no other thickness was tried.", "The remaining notes are on the crystal's structure and ground state.", "Without a U, r²SCAN can turn an insulating oxide or halide with moments into a metal.", "r²SCAN can give a metal moments that are too large, or that the real one lacks, and can choose the wrong order.", "r²SCAN's large moments on V made several metals' volumes over 5% too large in our tests."], "caution": "The crystal's structure or ground state is in some doubt; see the notes after the results.", "values": {"mean_surface_energy_J_per_m2": 1.39, "work_function_eV": [3.82, 3.8], "mean_tensile_surface_stress_averaged_over_directions_N_per_m": 0.5, "outer_atoms_move_out_from_slab_middle_A": [{"O": -0.04}, {"O": {"least": -0.12, "greatest": 0.01}}], "moment_within_spheres_of_topmost_atoms_μB": [{"V": {"least": 1.16, "greatest": 1.48}}, {"V": 1.33}], "their_moment_within_spheres_in_the_crystal_μB": [{"V": 1.44}, {"V": 1.44}]}, "structure": {"cell": {"a": 5.504, "b": 8.897, "c": 8.874, "alpha": 67.69, "beta": 83.47, "gamma": 83.57}, "sites": [["Ti", "1a", 0.0016, 0.0033, 0.0045], ["V", "1a", 0.0126, 0.5038, 0.51], ["V", "1a", 0.0118, 0.2556, 0.2566], ["V", "1a", 0.0163, 0.7574, 0.7547], ["V", "1a", 0.396, 0.1033, 0.0988], ["V", "1a", 0.4048, 0.8504, 0.8486], ["V", "1a", 0.397, 0.3501, 0.3539], ["V", "1a", 0.3942, 0.6011, 0.6023], ["V", "1a", 0.5098, 0.2562, 0.756], ["V", "1a", 0.5167, 0.5046, 0.0054], ["V", "1a", 0.5154, 0.7538, 0.2557], ["V", "1a", 0.5143, 0.0058, 0.5048], ["V", "1a", 0.8986, 0.5962, 0.1071], ["V", "1a", 0.9003, 0.1016, 0.5972], ["V", "1a", 0.8928, 0.3564, 0.8505], ["V", "1a", 0.8986, 0.8491, 0.3535], ["O", "1a", 0.0504, 0.8053, 0.9619], ["O", "1a", 0.0424, 0.2054, 0.053], ["O", "1a", 0.0489, 0.3014, 0.4604], ["O", "1a", 0.0547, 0.7099, 0.5559], ["O", "1a", 0.2025, 0.3939, 0.7128], ["O", "1a", 0.2059, 0.4577, 0.149], ["O", "1a", 0.2135, 0.9616, 0.6453], ["O", "1a", 0.2069, 0.8961, 0.2085], ["O", "1a", 0.3618, 0.0515, 0.8957], ["O", "1a", 0.3575, 0.5498, 0.3977], ["O", "1a", 0.3615, 0.6485, 0.804], ["O", "1a", 0.3606, 0.1482, 0.3008], ["O", "1a", 0.5457, 0.3045, 0.9618], ["O", "1a", 0.5476, 0.2093, 0.5519], ["O", "1a", 0.5515, 0.8024, 0.46], ["O", "1a", 0.5552, 0.7055, 0.0545], ["O", "1a", 0.7078, 0.3951, 0.2136], ["O", "1a", 0.7019, 0.461, 0.6458], ["O", "1a", 0.7138, 0.8976, 0.7089], ["O", "1a", 0.7128, 0.9581, 0.1434], ["O", "1a", 0.8616, 0.6462, 0.3087], ["O", "1a", 0.8653, 0.0521, 0.3947], ["O", "1a", 0.8625, 0.5532, 0.8986], ["O", "1a", 0.8614, 0.1449, 0.8056]], "relaxed_in": "r²SCAN", "starting_structure": "a calculated one from the Materials Project", "slab": {"atoms": 120, "thickness_A": 11.0, "surface_cell": {"a": 9.9, "b": 10.97, "gamma": 89.9}}}, "ground_state": {"method": "r²SCAN", "program": "dft", "energy_above_hull_meV_per_atom": 0, "magnetic_order": "ferrimagnetic", "kind_of_order_is_decided_in_this_method": false}, "notes_on_the_results": {"notes": ["The remaining notes are on the crystal's structure and ground state.", "The magnetic order is undecided, since the lowest states are too close to rank with confidence."]}, "run_times": {"this_property": ["The learned potential PET-OMat, first guess at the structure, which DFT may not use (40 atoms): 12 s on 4 vCPUs (AMD EPYC).", "The learned potential PET-OMat, screening and relaxations of candidate slabs, 5 runs: from 10 s (at most 96 atoms) to 5.8 min (at most 159 atoms, 10 faces) on 16 vCPUs, summing to 12 min.", "r²SCAN relaxation in a fixed cell, 5 runs (spin-polarised, cell with vacuum): from 10 min (80 atoms, 28 k-points, 8 steps) to 26 min (80 atoms, 35 k-points, 19 steps) on 16 vCPUs (AMD EPYC), summing to 88 min.", "r²SCAN single point, 8 runs (spin-polarised): from 6.3 min (40 atoms, 540 k-points) to 16 min (120 atoms, 30 k-points, cell with vacuum) on 16 vCPUs (AMD EPYC), summing to 75 min.", "Together these used 47 vCPU-hours.", "These runs were for 5 cuts of its faces together."]}}